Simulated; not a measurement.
{"formula": "Cs2KPaSe4", "space_group": "P2/m", "property": "relaxed structure and formation energy", "method": {"name": "r²SCAN+rVV10", "program": "dft", "known_error": "On compounds of Pa to Cm in our tests, with or without rVV10, it missed over 50 measured formation enthalpies by 0.07 to 0.08 eV per atom and 147 volumes by 2.2% on average. Its competing phases and elements may have used any of our builds. Put on one zero, their energies agreed within 0.13 meV per atom in nine of ten, but about one magnetic run in fifty ended in another state."}, "notes": ["A learned potential took the relaxation's first steps, and DFT finished it. No distortion of lower symmetry was looked for, except any that an order of spins or orbitals brings, so the crystal may be unstable against one.", "The values with spin–orbit coupling rest on a further run, with no atom moved. All the others leave it out. With Pa to Cm we haven't tested the coupling's effect on the formation energy against measurement, and it can differ much between functionals and between programs.", "The hull is built from a list of measured and predicted phases of these elements, in the same method. Most of those were relaxed by a learned potential and then loosely by DFT, which in a few left the potential's cell as it was.", "In our tests the cohesive energies of Th to Cm missed by up to 1 eV per atom.", "A label such as Cs1 counts that element's sites, in the structure's order.", "The formation energy is relative to bcc Cs, bcc K, tetragonal Pa and trigonal Se.", "Our list of phases has no other structure of this formula, so none was compared.", "Few compounds of Pa have been made, so a missing competing phase is likelier than usual.", "Protactinium has no stable isotope, so this crystal is radioactive.", "The gap in r²SCAN+rVV10 is typically 20 to 30% too narrow, by our tests.", "With spin–orbit coupling a gap in r²SCAN+rVV10 is usually too narrow, so it needn't be nearer the real one than the gap without."], "structure": {"cell": {"a": 7.917, "b": 4.377, "c": 8.568, "beta": 106.81}, "sites": [["Cs", "1a", 0, 0, 0], ["Cs", "1e", 0.5, 0.5, 0], ["K", "1f", 0, 0.5, 0.5], ["Pa", "1g", 0.5, 0, 0.5], ["Se", "2m", 0.2839, 0, 0.6907], ["Se", "2n", 0.3032, 0.5, 0.3151]], "relaxed_in": "r²SCAN+rVV10", "before_relaxation": {"source": "a calculated one from the Alexandria database", "space_group": "P2/m", "cell": {"a": 8.106, "b": 4.456, "c": 8.645, "beta": 107.44}, "sites": [["Cs", "1a", 0, 0, 0], ["Cs", "1e", 0.5, 0.5, 0], ["K", "1f", 0, 0.5, 0.5], ["Pa", "1g", 0.5, 0, 0.5], ["Se", "2m", 0.2881, 0, 0.6886], ["Se", "2n", 0.3066, 0.5, 0.3164]]}}, "values": {"formation_energy_eV_per_atom": -1.581, "energy_above_hull_meV_per_atom": 0, "cohesive_energy_eV_per_atom": 4.1, "band_gap_eV": 1.39, "gap_is_direct": false, "least_direct_gap_eV": 1.5, "density_g_per_cm3": 4.98, "volume_Å3_per_atom": 35.53, "magnetic_order": "none", "formation_energy_with_spin_orbit_eV_per_atom": -1.59, "band_gap_with_spin_orbit_eV": 1.12, "least_direct_gap_with_spin_orbit_eV": 1.32, "dimensions_of_bonding": 3, "is_polar": false, "nearest_neighbours_Å": {"Pa–Se": 2.69, "K–Se": 3.22, "Cs–Se": 3.48}, "neighbours": {"Cs1": "6 Se (4 at 3.75 and 2 at 3.94 Å) [CsSe₆ octahedron, angles 71 to 109°]", "Cs2": "6 Se (4 at 3.48 and 2 at 3.49 Å)", "K": "6 Se (4 at 3.22 and 2 at 3.24 Å) [KSe₆ octahedron, angles 75 to 105°]", "Pa": "6 Se (2 at 2.69 and 4 at 2.88 Å) [PaSe₆ octahedron, angles 81 to 99°]", "Se1": "1 Pa at 2.69 Å, 2 K at 3.22 Å and 3 Cs (2 at 3.48 and 1 at 3.94 Å)", "Se2": "2 Pa at 2.88 Å (99° apart), 1 K at 3.24 Å and 3 Cs (1 at 3.49 and 2 at 3.75 Å)"}, "lowest_mixture_of_other_formulas": [{"formula": "Cs3PaSe4", "space_group": "Cmmm", "share_of_atoms": 0.667, "formation_energy_eV_per_atom": -1.547, "structure_is_from": "Alexandria"}, {"formula": "K3PaSe4", "space_group": "P2/c", "share_of_atoms": 0.333, "formation_energy_eV_per_atom": -1.612, "structure_is_by_analogy": true}], "energy_above_that_mixture_meV_per_atom": -13}, "notes_on_the_results": {"notes": ["Through its 6 Se, Pa shares edges with 2 Pa. That count leaves out Cs and K.", "No moments survive from a start with parallel spins.", "The band gap is indirect, from the zone-boundary point k = (0.5, 0, −0.5) to the zone-boundary point k = (0.5, 0.5, 0). The least direct gap lies at the zone-boundary point k = (0.5, 0, −0.5). Here k is in the reciprocal axes of the conventional cell."]}, "run_times": {"relaxation_and_ground_state": ["The learned potential PET-MAD, first guess at the structure, which DFT may not use (8 atoms): 8 s on 4 vCPUs (AMD EPYC).", "r²SCAN+rVV10 single point, 2 runs (8 atoms): 7 s (24 k-points) and 29 s (36 k-points, spin-polarised) on 4 vCPUs (Intel Xeon).", "r²SCAN+rVV10 relaxation (8 atoms, 36 k-points, 7 steps): 31 s on 4 vCPUs (Intel Xeon).", "r²SCAN+rVV10 relaxation (8 atoms, 140 k-points, 5 steps): 18 s on 16 vCPUs (Intel Xeon).", "r²SCAN+rVV10 single point with band energies (8 atoms, 36 k-points, bands at 98 k-points): 9 s on 16 vCPUs (Intel Xeon).", "r²SCAN+rVV10 single point with band energies, 2 runs (8 atoms, 36 k-points): 14 s (bands at 33 k-points) and 18 s (bands at 22 k-points) on 4 vCPUs (Intel Xeon).", "r²SCAN+rVV10+SOC single point with band energies, 2 runs (8 atoms, 24 k-points): 10 s (bands at 13 k-points) and 13 s (with a search for the band edges over many further k-points) on 16 vCPUs (Intel Xeon).", "Together these used 20 vCPU-minutes."]}}